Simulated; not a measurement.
{"formula": "CuHg2AlSe4", "space_group": "I-4", "property": "point defect", "of": {"defect": "V on Cu's site"}, "method": {"name": "HSE06 supercell at one k-point, with the atoms held where r²SCAN+rVV10 left them after a search in PBEsol, and corrected for its size", "program": "VASP 6.6.1, with our DFT code for the band gap and the permittivities, our DFT code for the step to the valence-band top, and pydefect 0.10.1 for the correction", "known_error": "Twelve levels of V to Ni in five semiconductors, none an oxide or halide, lay 0.2 eV too near the valence band on average and up to 0.75. Any check of this hybrid's levels against measurement, here or in the notes, used r²SCAN's step from the supercell's highest filled level to the valence-band top. None was repeated with the hybrid's own step, which is used here. That step is calculated in our DFT code, and is taken to be the same in VASP."}, "notes": ["Where V has a partly filled d or f shell, its levels are less sure, since its structures and spins come from semilocal functionals, and a hybrid too can misplace such a shell.", "Only the nearest neighbours are listed, so longer bonds may be left out.", "The remaining notes are on the crystal's structure and ground state.", "r²SCAN+rVV10 puts Cu's and Ag's filled d levels too high, so such a compound's gap is typically 0.6 to 1.1 eV too narrow, and can close."], "caution": "Some of these results are doubtful; see the notes after them.", "values": {"host_band_gap_eV": 0.87, "stable_charges": [2, 1, 0], "further_charges_may_be_stable": true, "transition_levels": [{"charges": "+2/+1", "above_valence_band_eV": 0.46, "below_conduction_band_eV": 0.41}, {"charges": "+1/0", "above_valence_band_eV": null, "below_conduction_band_eV": null}]}, "structure": {"cell": {"a": 5.887, "c": 11.466}, "sites": [["Cu", "2a", 0, 0, 0], ["Hg", "2b", 0, 0, 0.5], ["Hg", "2c", 0, 0.5, 0.25], ["Al", "2d", 0, 0.5, 0.75], ["Se", "8g", 0.21, 0.2506, 0.8758]], "relaxed_in": "r²SCAN+rVV10", "starting_structure": "a calculated one from the Alexandria database"}, "ground_state": {"method": "r²SCAN+rVV10", "program": "our DFT code", "energy_above_hull_meV_per_atom": 7, "magnetic_order": "none"}, "notes_on_the_results": {"notes": ["Charges from +4 to 0 were calculated, in a supercell of 48 atoms whose images lie 10.9 Å apart. There, at one mean-value k-point, away from Γ, VASP relaxed 27 defect structures with PBEsol, and then, with r²SCAN+rVV10, the best at each charge that the defect held. A relaxation stops, often at its first step in the second functional, once it is predicted to gain under 4 meV more in the first or 8 meV in the second, and that gain is counted. One that runs out of steps may have up to 50 meV left. The size correction (after Kumagai and Oba) uses a static permittivity of 16.1 to 18.8 by axis, from our DFT code's perturbation theory with r²SCAN. That functional gives this crystal a direct gap of only 0.18 eV, so the permittivity is a rough one, from a coarse k-mesh that avoids the points of high symmetry.", "VASP then ran HSE06 on four of the defect's structures and on the perfect cell, with the atoms held. Those are the states that were stable in r²SCAN or might become so, with any other spin that lay lowest in PBEsol but that neither of the two could hold, and the hybrid hasn't tested any other charge. The valence-band top is the perfect cell's highest level, moved by HSE06's own step from its k-point to the true top, and the gap of 0.9 eV is HSE06's by our DFT code. These values leave out spin–orbit coupling, which narrows the ground state's gap by 0.05 eV. The step from the perfect cell's highest filled level to the valence-band top is 0.14 eV, by two HSE06 runs in our DFT code on r²SCAN+rVV10's structures: the perfect supercell at its one k-point, and the crystal's own cell on a k-mesh. Having only one k-point shifts that level, usually downwards through the exact exchange, and counting the step from it cancels that error.", "As the Fermi level rises through the gap, the defect's charge goes from +2 to +1, then 0. (+2/+1) lies 0.46 eV above the valence-band top and 0.41 eV below the conduction-band bottom. (+1/0) isn't settled: at a charge of 0, a further electron may well be held like the one before it, but this method can't show by how much. It isn't known whether the defect can turn negative.", "Counting from the valence-band top, the study from r²SCAN+rVV10's energies, in the same gap, has (+2/+1) at 0.73 eV; (+1/0) not settled.", "At a charge of +2, with two unpaired electrons and 90% of the atoms' spin on one V, it has 4 Se at 2.45 Å, where Cu had 4 Se at 2.39 Å. At a charge of +1, with three unpaired electrons and 93% of the atoms' spin on one V, it has 4 Se at 2.51 Å, where Cu had 4 Se at 2.39 Å.", "In HSE06 some of the charge is in a band at a charge of +4, so that state is left out.", "These further numbers aren't settled. By HSE06's own states, at +4, +2, +1 and 0, (+1/0) lies 0.91 eV inside the conduction band. The energy of so spread an electron depends on the cell. At its one k-point, the perfect crystal's lowest empty level lies 1.15 eV above the conduction-band bottom, and the electron gains up to 0.11 eV by exchange with itself."]}, "run_times": {"this_property": ["Our DFT code, r²SCAN single point, 2 runs (8 atoms): 8 s (4×4×4 k-mesh) and 17 s (200 k-points) on 4 vCPUs (AMD EPYC).", "Our DFT code, r²SCAN single point with band energies, 4 runs (8 atoms): from 13 s (128 k-points, bands at 3 k-points) to 29 s (128 k-points, bands at 97 k-points) on 4 vCPUs (AMD EPYC), summing to 69 s.", "Our DFT code, HSE06 single point with band energies, 2 runs (8 atoms, 75 k-points): 59 s (bands at 1 k-point) and 81 s (bands at 3 k-points) on 16 vCPUs (AMD EPYC).", "Our DFT code, HSE06 single point (8 atoms, 75 k-points): 58 s on 16 vCPUs (AMD EPYC).", "Our DFT code, r²SCAN DFPT permittivity and Born charges with their ground state (8 atoms, 4×4×4 k-mesh): 3.1 min on 16 vCPUs (AMD EPYC).", "Our DFT code, r²SCAN DFPT Γ-point phonons with their ground state (8 atoms, 4×4×4 k-mesh): 12 min on 16 vCPUs (AMD EPYC).", "pydefect, finite-size charge corrections, 29 runs: 2 to 3 s each on 4 vCPUs, summing to 60 s.", "Our DFT code, HSE06 single point of the perfect supercell for the step to the valence-band top (48 atoms, 1 k-point): 29 s on 16 vCPUs (Intel Xeon).", "Our DFT code, HSE06 single point with band edges for the step to the valence-band top (8 atoms, 125 k-points): 34 s on 16 vCPUs (Intel Xeon).", "Its runs, timed or not, include those on the perfect crystal, and the semilocal search for the defect's structures."]}}